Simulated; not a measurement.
{"formula": "Sc2WRuC3", "space_group": "Cm", "property": "orbital make-up of the electronic states", "method": {"name": "r²SCAN, with Löwdin's projections of the states", "program": "our DFT code", "known_error": "In our tests on 61 crystals, our DFT code and VASP agreed within 0.05 eV on a centre and 1 point on a share nine times in ten, but another choice of orbitals often changes a share by 10 to 60% of itself, and typically moves a centre by 0.1 eV, or by 0.3 for an early metal's d and 0.7 for a metal's p."}, "notes": ["Our DFT code projects the states on free atoms' orbitals, made orthogonal by Löwdin's method, and our own script averages over energy, so counts and shares are approximate.", "A shell's centre is the mean energy of the middle 80% of its filled states, over all its element's atoms, and its marks are the means around their 10% and 90% points. Its count includes its share of the bonds, so a formally empty shell has one too.", "Energies are from the Fermi level, and states are counted down to −12 eV, or −17 for Sc 3d, W 5d and C 2p. A shell may have gaps between its marks, so its centre is a mean and needn't be a level. Weight in a distant band can pull a mark far out, and the centre too.", "Densities of states are of both spins, and are converged to about 5%, except beside narrow peaks and in dips. Those at the Fermi level are averaged over about 0.1 eV, so beside a steep edge they take in its tail.", "The rest of the states lies in shells that aren't named, such as most elements' outer s, or in no orbital, as between the atoms. Most metals' empty p shells aren't projected on, so their neighbours' counts and shares take in part of that weight.", "The d shell of Sc is wide enough to take in part of the neighbours' states, so its weight in the filled states and at the Fermi level can be too high.", "These states are calculated without spin–orbit coupling, which would split W 5d."], "values": {"filled_shells": {"Sc 3d": {"electrons_per_atom": 1.8, "centre_eV": -2.85, "lower_mark_eV": null, "upper_mark_eV": -0.5}, "W 5d": {"electrons_per_atom": 4.7, "centre_eV": -3.79, "lower_mark_eV": null, "upper_mark_eV": -0.9}, "Ru 4d": {"electrons_per_atom": 7.0, "centre_eV": -3.45, "lower_mark_eV": -6.9, "upper_mark_eV": -0.8}, "C 2p": {"electrons_per_atom": 3.3, "centre_eV": -4.06, "lower_mark_eV": -6.0, "upper_mark_eV": -1.7}}, "states_at_the_fermi_level_per_eV_per_atom": 0.35, "mean_states_per_eV_per_atom_in_ranges_from_the_fermi_level": {"−1.5 to 0 eV": 0.44, "−0.3 to 0 eV": 0.41, "0 to 0.3 eV": 0.29, "0 to 1.5 eV": 0.38}, "shares_at_the_fermi_level_percent": {"Sc 3d": 32, "Ru 4d": 23, "W 5d": 19, "C 2p": 17, "the rest": 10}, "states_at_the_fermi_level_per_eV_per_atom_of_its_element": {"Sc 3d": 0.39, "W 5d": 0.47, "Ru 4d": 0.57, "C 2p": 0.14}}, "structure": {"cell": {"a": 10.935, "b": 3.215, "c": 5.457, "beta": 109.97}, "sites": [["Sc", "2a", 0, 0, 0], ["Sc", "2a", 0.2255, 0, 0.6838], ["W", "2a", 0.4585, 0, 0.5055], ["Ru", "2a", 0.7692, 0, 0.1564], ["C", "2a", 0.3711, 0, 0.0957], ["C", "2a", 0.6148, 0, 0.8291], ["C", "2a", 0.8562, 0, 0.5711]], "relaxed_in": "r²SCAN", "starting_structure": "a calculated one from the Open Quantum Materials Database"}, "ground_state": {"method": "r²SCAN", "program": "our DFT code", "energy_above_hull_meV_per_atom": 18, "magnetic_order": "none"}, "notes_on_the_results": {"notes": ["Part of Sc 3d lies far down, among the s bands, which pull its lower mark down to −8.6 eV, so that isn't given as a value.", "Part of W 5d lies far down, among the s bands, which pull its lower mark down to −9.0 eV, so that isn't given as a value.", "Within 1.5 eV of the Fermi level the density of states, per eV and atom and averaged over about 0.1 eV, is highest (0.61) at −1.15 eV. It stays above half of that from −2.28 to −0.83 eV, which reaches beyond those 1.5 eV. Within 1.5 eV of the Fermi level it is lowest (0.25) at −0.70 eV."]}, "run_times": {"this_property": ["Our DFT code, r²SCAN single point with density of states (7 atoms, 1,008 k-points, 5,733-point k-mesh for the density of states): 64 s on 16 vCPUs (AMD EPYC)."]}}